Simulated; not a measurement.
{"formula": "FeSb2S4", "space_group": "Pnma", "property": "the elastic constants, and the bulk, shear and Young's moduli, in a hybrid", "method": {"name": "small strains in a hybrid, starting from the crystal as relaxed in HSEsol", "program": "dft", "run_in": "HSEsol", "as_run": ["The DFT code strained the relaxed crystal in HSEsol. Its stresses aren't corrected for its coarse k-mesh, since we make no such correction for a magnetic insulator."], "by_quantity": ["bulk modulus: HSEsol, Hill's mean"], "in_general": "The crystal is strained slightly along each independent direction, in the hybrid that relaxed it and its own magnetic order. Each cell's atoms are relaxed on a coarse k-mesh, and r²SCAN's change of stress on a fine one corrects for that, except in a magnetic or correlated insulator, or where a strain nearly closes r²SCAN's gap. The moduli are Hill's means at 0 K. The DFT code relaxes the crystal and each strained cell's atoms, and gives the stresses. Our own scripts combine them and fit the constants."}, "notes": ["The DFT code strained the relaxed crystal in HSEsol. Its stresses aren't corrected for its coarse k-mesh, since we make no such correction for a magnetic insulator."], "structure": {"cell": {"a": 11.382, "b": 3.746, "c": 14.143}, "sites": [["Fe", "4c", 0.1782, 0.25, 0.1668], ["Sb", "4c", 0.0449, 0.25, 0.6165], ["Sb", "4c", 0.3552, 0.25, 0.4396], ["S", "4c", 0.0729, 0.25, 0.316], ["S", "4c", 0.2019, 0.25, 0.7303], ["S", "4c", 0.2729, 0.25, 0.0088], ["S", "4c", 0.4531, 0.25, 0.5957]], "relaxed_in": "HSEsol", "starting_structure": "a measured one from the Crystallography Open Database"}, "values": {"bulk_modulus_in_GPa": 37, "shear_modulus_in_GPa": 23, "Young's_modulus_in_GPa": 57}, "notes_on_the_results": {"notes": ["Elastic constants in GPa (atoms relaxed under strains of about 1%, x along a and y in the plane of a and b, averaged over magnetic domains): C₁₁ = 51.3, C₁₂ = 30.0, C₁₃ = 23.9, C₂₂ = 112, C₂₃ = 26.6, C₃₃ = 40.6, C₄₄ = 24.6, C₅₅ = 19.8, C₆₆ = 40.0.", "A polycrystal, by Hill's mean: bulk modulus 37.2 GPa, shear modulus 22.7 GPa, Young's modulus 56.5 GPa, Poisson's ratio 0.25."]}, "run_times": {"this_calculation": ["HSEsol relaxation in a fixed cell for the elastic constants, 9 runs (56 atoms, 2 k-points, spin-polarised): from 17 min (3 steps) to 1.9 h (11 steps) on 32 vCPUs (AMD EPYC), summing to 12 h."]}}